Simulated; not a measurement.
{"series": "Selective deposition: each precursor on methylated amorphous SiO₂ (a model of SiOCH), with 2.8 Si–CH₃ and 1.4 OH per nm²", "what_changes": "the precursor", "about": "These values are gathered from the members' own records, and the series may have further members that aren't given here. A pair of members is compared in the methods that have both. The methods disagree on it if two put it in opposite orders, each by more than any stated margin, and it's otherwise too close to tell if one is within that margin. Signs are counted likewise. A percentage is null where the mean size is within the margin. Agreement between methods doesn't show that they're right.", "quantities": [{"quantity": "the whole molecule's adsorption energy, in eV"}, {"quantity": "the energy of the fastest reaction's top, from the reactants, in eV", "methods_and_checks": ["Plane-wave PAW DFT on slabs in the DFT code. Learned potentials proposed the structures, r²SCAN+rVV10 converged them, and any other method is a single point on those. Energies have no zero-point terms. The fastest of the searched reactions is taken for each member, by transition-state theory at 250 °C and 10 Pa, so its sort can change along the series. No rate can exceed the gas's collisions with a site. A star marks what is bound to the surface, and an amorphous face is one small patch, whose sites may not be typical. A product can fall back until its by-product leaves, or until a further step uses it up, which is assumed to take a second. An H atom that splits off an arriving molecule on a metal is assumed not to return. This method's transition states missed our check against measurements: r²SCAN+rVV10 put 18 of 19, mostly of small molecules on silicon and metals, lower against the gas than experiments do, and was off by 0.38 eV on average (76% of their mean size, or 3.7 decades in a rate at 250 °C), and rev-vdW-DF2 by 0.30 eV (59%). A second check judged r²SCAN+rVV10's mean errors by pass marks that we fixed beforehand. Its measurements are mostly of small molecules, and its desorptions mostly of weakly bound ones, near 200 K. The 55 free-energy barriers to desorption from metals were 22% off, mostly too high, which passes, but is no better than guessing one value for all (rev-vdW-DF2 was 30% off, mostly too low, and misses). Without Au and Ag r²SCAN+rVV10's error is 32%, which would miss. The 31 on bare oxides and graphite were 18% off, which passes (rev-vdW-DF2 was 29% off, and misses). The 20 prefactors of desorption were 1.5 decades off, mostly too high, which only just passes, but is no better than guessing one value for all. The 16 free-energy barriers to a first reaction on metals were 26% off, mostly too low, which misses (rev-vdW-DF2 was 26% off, mostly too low, and misses). The 14 free-energy barriers to a layer's decomposition on metals were 51% off, mostly too high, which misses, and is no better than guessing one value for all (rev-vdW-DF2 was 50% off, and misses). The worst was four times too high, in a perfect layer that left its fragments no free site, and 3 more layers gave no value. The 10 chances that a precursor reacts at a collision were 4.2 decades off, too high in 8, which misses, and is no better than guessing one value for all (rev-vdW-DF2 was 4.0 decades off, too high in 8, and misses). About half of those references are our estimates from the dose that saturates a face, whereas the calculation is for its best site. The 12 chances that H₂ or CH₄ reacts at a collision with a metal were 1.6 decades off, too high in 12, which passes (rev-vdW-DF2 was 1.0 decades off, too high in 10, and passes). The 43 full layers' densities were 27% off, which misses. On metals the outcome was right for 42 of 43 molecules that react on heating, and 18 of 27 that leave whole, which misses. Another 5 of its slowest cases hadn't ended. No rate was checked for a precursor of Mo, Ru or Hf, on a native oxide, or for any precursor on a layer. These are calculated steps on ideal slabs, and no forecast of whether or where a film grows, even where the methods agree. A rule that we built on such steps called 22 of 50 published cases of selective deposition rightly (44%), where always saying “no selectivity” gets 25."], "members": [{"member": "Al(iBu)₃ [triisobutylaluminium]", "note": "O–H* + Al(iBu)₃ → O–Al(iBu)₂* + isobutane. The bound molecule comes within 2.8 Å of its periodic image, so its energy includes that contact.", "r²SCAN+rVV10": -1.0, "rev-vdW-DF2": -0.89, "optB88-vdW": -1.25, "HSE06-D3(BJ)": -1.11, "ωB97M-V": -0.95}, {"member": "AlCl₃ [aluminium trichloride]", "note": "O–H* + AlCl₃ → O–AlCl₂* + HCl. Another proposed path, which might be lower, came to nothing in DFT. In r²SCAN+rVV10 its products lie 0.40 eV above that top, which can matter more to its rate.", "r²SCAN+rVV10": -0.66, "optB88-vdW": -0.73, "HSE06-D3(BJ)": -0.71, "ωB97M-V": -0.58}, {"member": "AlEt₃ [triethylaluminium]", "note": "O–H* + AlEt₃ → O–AlEt₂* + C₂H₆.", "r²SCAN+rVV10": -0.79, "rev-vdW-DF2": -0.69, "optB88-vdW": -0.91, "HSE06-D3(BJ)": -0.83, "ωB97M-V": -0.69}, {"member": "AlHMe₂ [hydridodimethylaluminium]", "note": "O–H* + AlHMe₂ → O–AlMe₂* + H₂.", "r²SCAN+rVV10": -0.75, "rev-vdW-DF2": -0.64, "optB88-vdW": -0.78, "HSE06-D3(BJ)": -0.76, "ωB97M-V": -0.59}, {"member": "AlH₃(NMe₃) [trihydrido(trimethylamine)aluminium]", "note": "O–H* + AlH₃(NMe₃) → O–AlH₂(NMe₃)* + H₂.", "r²SCAN+rVV10": -0.3, "rev-vdW-DF2": -0.23, "optB88-vdW": -0.39, "HSE06-D3(BJ)": -0.31, "ωB97M-V": -0.19}, {"member": "AlMe₂(OiPr) [isopropoxodimethylaluminium]", "note": "O–H* + AlMe₂(OiPr) → O–AlMe₂* + iPrOH. A path with no barrier was found."}, {"member": "AlMe₃ [trimethylaluminium]", "note": "O–H* + AlMe₃ → O–AlMe₂* + CH₄.", "r²SCAN+rVV10": -0.62, "rev-vdW-DF2": -0.51, "optB88-vdW": -0.66, "HSE06-D3(BJ)": -0.64, "ωB97M-V": -0.48}, {"member": "AsH₃ [arsine]", "note": "O–H* + AsH₃ → O–AsH₂* + H₂.", "r²SCAN+rVV10": 2.31, "rev-vdW-DF2": 2.17, "optB88-vdW": 2.1, "HSE06-D3(BJ)": 2.33, "ωB97M-V": 2.48}, {"member": "BCl₃ [boron trichloride]", "note": "O–H* + BCl₃ → O–BCl₂* + HCl.", "r²SCAN+rVV10": 0.14, "rev-vdW-DF2": 0.19, "optB88-vdW": 0.08, "HSE06-D3(BJ)": 0.12, "ωB97M-V": 0.23}, {"member": "B₂H₆ [diborane]", "note": "O–H* + B₂H₆ → O–BH₂* + BH₃* + H₂, with further changes of bonds. Bonds other than its own changed too, and the energies include that.", "r²SCAN+rVV10": 0.7, "rev-vdW-DF2": 0.73, "optB88-vdW": 0.62, "HSE06-D3(BJ)": 0.71, "ωB97M-V": 0.71}, {"member": "CCTBA [dicobalt hexacarbonyl tert-butylacetylene]", "note": "CCTBA → Co₂(CO)₅(C₆H₁₀)* + CO. Its top is no saddle, but a structure on the way that stands in for one, so it's rough. Another reaction is quicker, but mostly turns back (O–H* + CCTBA → O–Co₂(CO)₆(C₆H₁₀·H)*).", "rev-vdW-DF2": 0.82, "optB88-vdW": 0.47, "HSE06-D3(BJ)": 0.5, "ωB97M-V": 0.44}, {"member": "Co(CO)₃(NO) [tricarbonyl(nitrosyl)cobalt]", "note": "Co(CO)₃(NO) → Co(CO)₂(NO)* + CO.", "r²SCAN+rVV10": 1.02, "rev-vdW-DF2": 1.03, "optB88-vdW": 0.8, "HSE06-D3(BJ)": 0.86, "ωB97M-V": 0.76}, {"member": "Co(iPr-amd)₂ [bis(N,N'-diisopropylacetamidinato)cobalt]", "note": "O–H* + Co(iPr-amd)₂ → O–Co(iPr-amd)* + HiPr-amd. In r²SCAN+rVV10 its products lie 0.50 eV above that top, which can matter more to its rate.", "r²SCAN+rVV10": -0.9, "rev-vdW-DF2": -0.73, "HSE06-D3(BJ)": -1.01, "ωB97M-V": -1.01}, {"member": "CoCp(CO)₂ [dicarbonyl(cyclopentadienyl)cobalt]", "note": "O–H* + CoCp(CO)₂ → O–Co(CO)₂* + CpH. In r²SCAN+rVV10 its products lie 0.52 eV above that top, which can matter more to its rate.", "r²SCAN+rVV10": 1.12, "rev-vdW-DF2": 1.12, "optB88-vdW": 0.8, "HSE06-D3(BJ)": 1.05, "ωB97M-V": 1.19}, {"member": "CoCp₂ [bis(cyclopentadienyl)cobalt]", "note": "O–H* + CoCp₂ → O–Co(C₅H₅)* + CpH. The total spin changes on its way, and that crossing wasn't calculated. In r²SCAN+rVV10 its products lie 0.31 eV above that top, which can matter more to its rate.", "r²SCAN+rVV10": 0.5, "rev-vdW-DF2": 0.58, "optB88-vdW": 0.29, "HSE06-D3(BJ)": 0.36}, {"member": "Cu(dmap)₂ [bis(1-dimethylamino-2-propoxo)copper]", "note": "O–H* + Cu(dmap)₂ → O–Cu(dmap)* + Hdmap. In r²SCAN+rVV10 its products lie 1.04 eV above that top, which can matter more to its rate.", "r²SCAN+rVV10": -0.99, "rev-vdW-DF2": -0.85, "HSE06-D3(BJ)": -1.09, "ωB97M-V": -1.14}, {"member": "Cu(hfac)₂ [bis(hexafluoroacetylacetonato)copper]", "note": "O–H* + Cu(hfac)₂ → O–Cu(hfac)* + Hhfac. In r²SCAN+rVV10 its products lie 0.43 eV above that top, which can matter more to its rate. Its cell is the wider one.", "r²SCAN+rVV10": 0.0, "rev-vdW-DF2": 0.16, "optB88-vdW": -0.25, "HSE06-D3(BJ)": 0.03, "ωB97M-V": -0.08}, {"member": "GeCl₄ [germanium tetrachloride]", "note": "O–H* + GeCl₄ → O–GeCl₃* + HCl.", "r²SCAN+rVV10": 0.59, "rev-vdW-DF2": 0.63, "optB88-vdW": 0.46, "HSE06-D3(BJ)": 0.54, "ωB97M-V": 0.69}, {"member": "GeH₄ [germane]", "note": "O–H* + GeH₄ → O–GeH₃* + H₂.", "r²SCAN+rVV10": 1.73, "rev-vdW-DF2": 1.66, "optB88-vdW": 1.58, "HSE06-D3(BJ)": 1.73, "ωB97M-V": 1.88}, {"member": "Ge₂H₆ [digermane]", "note": "O–H* + Ge₂H₆ → O–GeH₂(GeH₃)* + H₂.", "r²SCAN+rVV10": 1.55, "rev-vdW-DF2": 1.49, "optB88-vdW": 1.34, "HSE06-D3(BJ)": 1.46, "ωB97M-V": 1.69}, {"member": "Hf(MeCp)₂Me(OMe) [methoxo(methyl)bis(methylcyclopentadienyl)hafnium]", "note": "O–H* + Hf(MeCp)₂Me(OMe) → O–Hf(MeCp)₂Me* + MeOH.", "r²SCAN+rVV10": -0.54, "rev-vdW-DF2": -0.45, "optB88-vdW": -0.79, "HSE06-D3(BJ)": -0.64, "ωB97M-V": -0.62}, {"member": "Hf(MeCp)₂Me₂ [dimethylbis(methylcyclopentadienyl)hafnium]", "note": "O–H* + Hf(MeCp)₂Me₂ → O–Hf(MeCp)₂Me* + CH₄.", "r²SCAN+rVV10": -0.38, "rev-vdW-DF2": -0.29, "optB88-vdW": -0.59, "HSE06-D3(BJ)": -0.46, "ωB97M-V": -0.4}, {"member": "Hf(NEtMe)₄ [tetrakis(ethylmethylamido)hafnium]", "note": "O–H* + Hf(NEtMe)₄ → O–Hf(NEtMe)₃* + HNEtMe. A path with no barrier was found."}, {"member": "Hf(NMe₂)₄ [tetrakis(dimethylamido)hafnium]", "note": "O–H* + Hf(NMe₂)₄ → O–Hf(NMe₂)₃* + HNMe₂. A path with no barrier was found."}, {"member": "Hf(OiPr)₄ [tetraisopropoxohafnium]", "note": "O–H* + Hf(OiPr)₄ → O–Hf(OiPr)₃* + iPrOH. In r²SCAN+rVV10 its products lie 0.43 eV above that top, which can matter more to its rate.", "r²SCAN+rVV10": -1.19, "rev-vdW-DF2": -1.01, "optB88-vdW": -1.54, "HSE06-D3(BJ)": -1.25, "ωB97M-V": -1.25}, {"member": "HfCl₄ [hafnium tetrachloride]", "note": "O–H* + HfCl₄ → O–HfCl₃* + HCl.", "r²SCAN+rVV10": -0.29, "rev-vdW-DF2": -0.22, "optB88-vdW": -0.39, "HSE06-D3(BJ)": -0.39, "ωB97M-V": -0.22}, {"member": "HfCp(NMe₂)₃ [(cyclopentadienyl)tris(dimethylamido)hafnium]", "note": "O–H* + HfCp(NMe₂)₃ → O–Hf(C₅H₅)(NMe₂)₂* + HNMe₂.", "r²SCAN+rVV10": -0.88, "rev-vdW-DF2": -0.8, "optB88-vdW": -1.08, "HSE06-D3(BJ)": -0.92, "ωB97M-V": -0.85}, {"member": "HfCp(OMe)₃ [(cyclopentadienyl)trimethoxohafnium]", "note": "O–H* + HfCp(OMe)₃ → O–Hf(C₅H₅)(OMe)₂* + MeOH.", "rev-vdW-DF2": -0.67, "optB88-vdW": -1.01, "ωB97M-V": -0.83}, {"member": "HfCpCl₃ [trichloro(cyclopentadienyl)hafnium]", "note": "O–H* + HfCpCl₃ → O–Hf(C₅H₅)Cl₂* + HCl.", "r²SCAN+rVV10": -0.3, "rev-vdW-DF2": -0.24, "optB88-vdW": -0.45, "HSE06-D3(BJ)": -0.41, "ωB97M-V": -0.28}, {"member": "HfCp₂Cl₂ [dichlorobis(cyclopentadienyl)hafnium]", "note": "O–H* + HfCp₂Cl₂ → O–Hf(C₅H₅)₂Cl* + HCl.", "r²SCAN+rVV10": -0.25, "rev-vdW-DF2": -0.14, "optB88-vdW": -0.41, "HSE06-D3(BJ)": -0.36, "ωB97M-V": -0.29}, {"member": "HfCp₂Me₂ [bis(cyclopentadienyl)dimethylhafnium]", "note": "O–H* + HfCp₂Me₂ → O–Hf(C₅H₅)₂Me* + CH₄.", "r²SCAN+rVV10": -0.34, "rev-vdW-DF2": -0.25, "optB88-vdW": -0.52, "HSE06-D3(BJ)": -0.41, "ωB97M-V": -0.35}, {"member": "HfI₄ [hafnium tetraiodide]", "note": "O–H* + HfI₄ → O–HfI₃* + HI.", "r²SCAN+rVV10": -0.37, "rev-vdW-DF2": -0.3, "optB88-vdW": -0.54, "HSE06-D3(BJ)": -0.64, "ωB97M-V": -0.38}, {"member": "Mn(iPr-amd)₂ [bis(N,N'-diisopropylacetamidinato)manganese]", "note": "O–H* + Mn(iPr-amd)₂ → O–Mn(iPr-amd)* + HiPr-amd. A path with no barrier was found."}, {"member": "Mo(CO)₆ [hexacarbonylmolybdenum]", "note": "Mo(CO)₆ → Mo(CO)₅* + CO.", "r²SCAN+rVV10": 0.78, "rev-vdW-DF2": 0.86, "optB88-vdW": 0.55, "HSE06-D3(BJ)": 0.64, "ωB97M-V": 0.63}, {"member": "Mo(C₆H₆)₂ [bis(benzene)molybdenum]", "note": "O–H* + Mo(C₆H₆)₂ → O–Mo(C₆H₆)(C₆H₆·H)*. ", "r²SCAN+rVV10": 0.71, "rev-vdW-DF2": 0.78, "optB88-vdW": 0.47, "HSE06-D3(BJ)": 0.79, "ωB97M-V": 0.99}, {"member": "Mo(MeCp)(CO)₂(NO) [dicarbonyl(methylcyclopentadienyl)(nitrosyl)molybdenum]", "note": "O–H* + Mo(MeCp)(CO)₂(NO) → O–Mo(CO)₂(NO)* + MeCpH. In r²SCAN+rVV10 its products lie 0.63 eV above that top, which can matter more to its rate. D3's coefficients for Mo switch near these structures, by a step of about 0.08 eV for each such atom, so HSE06-D3(BJ)'s values are less sure.", "r²SCAN+rVV10": 0.49, "rev-vdW-DF2": 0.61, "optB88-vdW": 0.31, "HSE06-D3(BJ)": 0.51, "ωB97M-V": 0.75}, {"member": "Mo(NMe₂)₄ [tetrakis(dimethylamido)molybdenum]", "note": "O–H* + Mo(NMe₂)₄ → O–Mo(NMe₂)₃* + HNMe₂. The total spin changes on its way, and that crossing wasn't calculated.", "r²SCAN+rVV10": -0.83, "rev-vdW-DF2": -0.73, "optB88-vdW": -1.05, "HSE06-D3(BJ)": -0.89, "ωB97M-V": -0.8}, {"member": "Mo(NtBu)₂(NMe₂)₂ [bis(tert-butylimido)bis(dimethylamido)molybdenum]", "note": "O–H* + Mo(NtBu)₂(NMe₂)₂ → O–Mo(NtBu)₂(NMe₂)* + HNMe₂.", "r²SCAN+rVV10": -0.87, "rev-vdW-DF2": -0.78, "optB88-vdW": -1.11, "HSE06-D3(BJ)": -0.93, "ωB97M-V": -0.85}, {"member": "Mo(PhEt)₂ [bis(ethylbenzene)molybdenum]", "note": "O–H* + Mo(PhEt)₂ → O–Mo(PhEt)(PhEt·H)*. Its saddle is very loose, or another motion's. ", "r²SCAN+rVV10": 0.55, "rev-vdW-DF2": 0.6, "optB88-vdW": 0.24, "ωB97M-V": 0.73}, {"member": "Mo(cht)(CO)₃ [tricarbonyl(cycloheptatriene)molybdenum]", "note": "O–H* + Mo(cht)(CO)₃ → O–Mo(CO)₃(cht·H)*. Another proposed path, which might be lower, came to nothing in DFT. The loss of its triene wasn't among the sorts that were searched, and might be faster than any that is given.", "r²SCAN+rVV10": 0.04, "rev-vdW-DF2": 0.16, "optB88-vdW": -0.12, "HSE06-D3(BJ)": 0.1, "ωB97M-V": 0.28}, {"member": "MoCl₅ [molybdenum pentachloride]", "note": "O–H* + MoCl₅ → O–MoCl₄* + HCl.", "r²SCAN+rVV10": -0.15, "rev-vdW-DF2": -0.06, "optB88-vdW": -0.25, "HSE06-D3(BJ)": -0.22}, {"member": "MoCp₂H₂ [bis(cyclopentadienyl)dihydridomolybdenum]", "note": "O–H* + MoCp₂H₂ → O–MoH₂(C₅H₅)* + CpH. In r²SCAN+rVV10 its products lie 0.32 eV above that top, which can matter more to its rate.", "r²SCAN+rVV10": 0.93, "rev-vdW-DF2": 0.9, "optB88-vdW": 0.61, "HSE06-D3(BJ)": 0.98, "ωB97M-V": 1.13}, {"member": "MoF₆ [molybdenum hexafluoride]", "note": "O–H* + MoF₆ → O–MoF₅* + HF.", "r²SCAN+rVV10": 0.27, "rev-vdW-DF2": 0.5, "optB88-vdW": 0.35, "HSE06-D3(BJ)": 0.43, "ωB97M-V": 0.43}, {"member": "MoOCl₄ [tetrachlorooxomolybdenum]", "note": "O–H* + MoOCl₄ → O–MoOCl₃* + HCl.", "r²SCAN+rVV10": -0.11, "rev-vdW-DF2": 0.0, "optB88-vdW": -0.18, "HSE06-D3(BJ)": -0.16, "ωB97M-V": -0.03}, {"member": "MoOF₄ [tetrafluorooxomolybdenum]", "note": "O–H* + MoOF₄ → O–MoOF₃* + HF.", "r²SCAN+rVV10": -0.06, "rev-vdW-DF2": 0.07, "optB88-vdW": -0.07, "HSE06-D3(BJ)": -0.05, "ωB97M-V": 0.05}, {"member": "MoO₂Br₂ [dibromodioxomolybdenum]", "note": "O–H* + MoO₂Br₂ → O–MoO₂Br* + HBr.", "r²SCAN+rVV10": 0.17, "rev-vdW-DF2": 0.27, "optB88-vdW": 0.08, "HSE06-D3(BJ)": 0.05, "ωB97M-V": 0.26}, {"member": "Ni(dmap)₂ [bis(1-dimethylamino-2-propoxo)nickel]", "note": "O–H* + Ni(dmap)₂ → O–Ni(dmap)* + Hdmap. Another proposed path, which might be lower, came to nothing in DFT. The total spin changes on its way, and that crossing wasn't calculated. In r²SCAN+rVV10 its products lie 1.11 eV above that top, which can matter more to its rate.", "r²SCAN+rVV10": -0.89, "rev-vdW-DF2": -0.34, "optB88-vdW": -0.76, "HSE06-D3(BJ)": -1.2, "ωB97M-V": -1.06}, {"member": "NiCp₂ [bis(cyclopentadienyl)nickel]", "note": "O–H* + NiCp₂ → O–Ni(C₅H₅)* + CpH. In r²SCAN+rVV10 its products lie 0.23 eV above that top, which can matter more to its rate.", "r²SCAN+rVV10": 0.24, "rev-vdW-DF2": 0.33, "optB88-vdW": 0.04, "HSE06-D3(BJ)": 0.19, "ωB97M-V": 0.32}, {"member": "PCl₃ [phosphorus trichloride]", "note": "O–H* + PCl₃ → O–PCl₂* + HCl.", "r²SCAN+rVV10": 0.9, "optB88-vdW": 0.68, "HSE06-D3(BJ)": 0.91, "ωB97M-V": 1.01}, {"member": "PH₃ [phosphine]", "note": "O–H* + PH₃ → O–PH₂* + H₂. Another reaction is quicker, but mostly turns back (PH₃ → PH₂* + H*, with the H going to the face's O, opening one of the face's Si–O bonds).", "r²SCAN+rVV10": 2.63, "rev-vdW-DF2": 2.51, "optB88-vdW": 2.46, "HSE06-D3(BJ)": 2.65, "ωB97M-V": 2.8}, {"member": "Ru(C₆H₆)(chd) [(benzene)(1,3-cyclohexadiene)ruthenium]", "note": "O–H* + Ru(C₆H₆)(chd) → O–Ru(C₆H₆)(chd·H)*. ", "r²SCAN+rVV10": 0.2, "rev-vdW-DF2": 0.29, "optB88-vdW": -0.03, "HSE06-D3(BJ)": 0.2, "ωB97M-V": 0.13}, {"member": "Ru(EtCp)(dmpd) [(2,4-dimethylpentadienyl)(ethylcyclopentadienyl)ruthenium]", "note": "O–H* + Ru(EtCp)(dmpd) → O–Ru(EtCp)* + Hdmpd. Its saddle is very loose, or another motion's. In r²SCAN+rVV10 its products lie 0.79 eV above that top, which can matter more to its rate.", "r²SCAN+rVV10": 0.43, "rev-vdW-DF2": 0.48, "optB88-vdW": 0.12, "HSE06-D3(BJ)": 0.33, "ωB97M-V": 0.43}, {"member": "Ru(EtCp)₂ [bis(ethylcyclopentadienyl)ruthenium]", "note": "O–H* + Ru(EtCp)₂ → O–Ru(EtCp)* + EtCpH. A stretch of its way has no located saddle, and a higher one may lie there. In r²SCAN+rVV10 its products lie 0.79 eV above that top, which can matter more to its rate.", "r²SCAN+rVV10": 1.18, "rev-vdW-DF2": 1.2, "optB88-vdW": 0.81, "ωB97M-V": 1.44}, {"member": "Ru(PhEt)(Et-chd) [(1-ethyl-1,4-cyclohexadiene)(ethylbenzene)ruthenium]", "note": "O–H* + Ru(PhEt)(Et-chd) → O–Ru(PhEt)(Et-chd·H)*. Another reaction is quicker, but mostly turns back (O–H* + Ru(PhEt)(Et-chd) → O–Ru(Et-chd)(PhEt·H)*). ", "r²SCAN+rVV10": 0.48, "rev-vdW-DF2": 0.55, "optB88-vdW": 0.17, "HSE06-D3(BJ)": 0.5, "ωB97M-V": 0.48}, {"member": "Ru(acac)₂(CO)₂ [bis(acetylacetonato)dicarbonylruthenium]", "note": "O–H* + Ru(acac)₂(CO)₂ → O–Ru(acac)(CO)₂* + Hacac. In r²SCAN+rVV10 its products lie 0.62 eV above that top, which can matter more to its rate. D3's coefficients for Ru switch near these structures, by a step of about 0.10 eV for each such atom, so HSE06-D3(BJ)'s values are less sure.", "r²SCAN+rVV10": 0.29, "rev-vdW-DF2": 0.38, "optB88-vdW": -0.03, "HSE06-D3(BJ)": 0.06, "ωB97M-V": 0.2}, {"member": "Ru(chd)(CO)₃ [tricarbonyl(1,3-cyclohexadiene)ruthenium]", "note": "Ru(chd)(CO)₃ → Ru(chd)(CO)₂* + CO. Another reaction is quicker, but mostly turns back (O–H* + Ru(chd)(CO)₃ → O–Ru(CO)₃(chd·H)*).", "r²SCAN+rVV10": 0.92, "rev-vdW-DF2": 0.95, "optB88-vdW": 0.67, "HSE06-D3(BJ)": 0.92, "ωB97M-V": 0.89}, {"member": "Ru(cymene)(chd) [(1,3-cyclohexadiene)(p-cymene)ruthenium]", "note": "O–H* + Ru(cymene)(chd) → O–Ru(cymene)(chd·H)*. D3's coefficients for Ru switch near these structures, by a step of about 0.13 eV for each such atom, so HSE06-D3(BJ)'s values are less sure. ", "r²SCAN+rVV10": 0.0, "rev-vdW-DF2": 0.12, "optB88-vdW": -0.28, "HSE06-D3(BJ)": 0.0, "ωB97M-V": -0.1}, {"member": "Ru(dmbd)(CO)₃ [tricarbonyl(2,3-dimethylbutadiene)ruthenium]", "note": "O–H* + Ru(dmbd)(CO)₃ → O–Ru(CO)₃(dmbd·H)*.", "r²SCAN+rVV10": 0.53, "rev-vdW-DF2": 0.6, "optB88-vdW": 0.3, "HSE06-D3(BJ)": 0.51, "ωB97M-V": 0.5}, {"member": "Ru(dmpd)₂ [bis(2,4-dimethylpentadienyl)ruthenium]", "note": "O–H* + Ru(dmpd)₂ → O–Ru(dmpd)* + Hdmpd. Its saddle is very loose, or another motion's. In r²SCAN+rVV10 its products lie 0.59 eV above that top, which can matter more to its rate.", "r²SCAN+rVV10": 0.42, "rev-vdW-DF2": 0.5, "optB88-vdW": 0.17, "HSE06-D3(BJ)": 0.35, "ωB97M-V": 0.41}, {"member": "Ru(tmm)(CO)₃ [tricarbonyl(trimethylenemethane)ruthenium]", "note": "O–H* + Ru(tmm)(CO)₃ → O–Ru(CO)₃(tmm·H)*. Its saddle is very loose, or another motion's.", "r²SCAN+rVV10": 0.46, "rev-vdW-DF2": 0.47, "optB88-vdW": 0.22, "HSE06-D3(BJ)": 0.44, "ωB97M-V": 0.63}, {"member": "RuCpEt(CO)₂ [dicarbonyl(cyclopentadienyl)(ethyl)ruthenium]", "note": "O–H* + RuCpEt(CO)₂ → O–RuEt(CO)₂* + CpH. In r²SCAN+rVV10 its products lie 0.72 eV above that top, which can matter more to its rate. D3's coefficients for Ru switch near these structures, by a step of about 0.09 eV for each such atom, so HSE06-D3(BJ)'s values are less sure.", "r²SCAN+rVV10": 0.52, "rev-vdW-DF2": 0.6, "optB88-vdW": 0.27, "HSE06-D3(BJ)": 0.53, "ωB97M-V": 0.83}, {"member": "RuCp₂ [bis(cyclopentadienyl)ruthenium]", "note": "O–H* + RuCp₂ → O–Ru(C₅H₅)* + CpH. In r²SCAN+rVV10 its products lie 0.74 eV above that top, which can matter more to its rate.", "r²SCAN+rVV10": 1.35, "rev-vdW-DF2": 1.37, "optB88-vdW": 1.05, "HSE06-D3(BJ)": 1.46, "ωB97M-V": 1.65}, {"member": "RuO₄ [ruthenium tetroxide]", "note": "C–H* + RuO₄ → C–(RuO₄·H)*. The search for poses also met a reacted state at about -1.7 eV in r²SCAN+rVV10, below the bound molecule and every product on the surface that is given. No path to it is given, so the molecule may be held more firmly than these values and rates suggest.", "r²SCAN+rVV10": 0.78, "rev-vdW-DF2": 0.83, "optB88-vdW": 0.68, "HSE06-D3(BJ)": 0.6, "ωB97M-V": 0.79}, {"member": "Si(NCO)₄ [tetrakis(isocyanato)silane]", "note": "O–H* + Si(NCO)₄ → O–Si(NCO)₃* + HNCO.", "r²SCAN+rVV10": 0.54, "rev-vdW-DF2": 0.6, "optB88-vdW": 0.38, "HSE06-D3(BJ)": 0.47, "ωB97M-V": 0.6}, {"member": "Si(OH)(OtBu)₃ [tris(tert-butoxy)(hydroxy)silane]", "note": "O–H* + Si(OH)(OtBu)₃ → O–Si(OH)(OtBu)₂* + tBuOH.", "r²SCAN+rVV10": 0.1, "rev-vdW-DF2": 0.16, "optB88-vdW": -0.24, "HSE06-D3(BJ)": 0.07, "ωB97M-V": 0.05}, {"member": "SiCl₄ [silicon tetrachloride]", "note": "O–H* + SiCl₄ → O–SiCl₃* + HCl.", "r²SCAN+rVV10": 0.56, "rev-vdW-DF2": 0.58, "optB88-vdW": 0.43, "HSE06-D3(BJ)": 0.46, "ωB97M-V": 0.59}, {"member": "SiH(NMe₂)₃ [tris(dimethylamino)silane]", "note": "O–H* + SiH(NMe₂)₃ → O–SiH(NMe₂)₂* + HNMe₂.", "r²SCAN+rVV10": -0.36, "rev-vdW-DF2": -0.34, "optB88-vdW": -0.6, "HSE06-D3(BJ)": -0.39, "ωB97M-V": -0.4}, {"member": "SiHCl₃ [trichlorosilane]", "note": "O–H* + SiHCl₃ → O–SiHCl₂* + HCl. A stretch of its way has no located saddle, and a higher one may lie there. ", "r²SCAN+rVV10": 0.42, "rev-vdW-DF2": 0.45, "optB88-vdW": 0.31, "HSE06-D3(BJ)": 0.33, "ωB97M-V": 0.43}, {"member": "SiH₂(NEt₂)₂ [bis(diethylamino)silane]", "note": "O–H* + SiH₂(NEt₂)₂ → O–SiH₂(NEt₂)* + HNEt₂.", "r²SCAN+rVV10": -0.59, "rev-vdW-DF2": -0.55, "optB88-vdW": -0.88, "HSE06-D3(BJ)": -0.63, "ωB97M-V": -0.65}, {"member": "SiH₂I₂ [diiodosilane]", "note": "O–H* + SiH₂I₂ → O–SiH₂I* + HI.", "r²SCAN+rVV10": 0.27, "rev-vdW-DF2": 0.33, "optB88-vdW": 0.16, "HSE06-D3(BJ)": 0.09, "ωB97M-V": 0.26}, {"member": "SiH₃(NSi₂H₆) [trisilylamine]", "note": "O–H* + SiH₃(NSi₂H₆) → O–SiH₃* + disilazane.", "r²SCAN+rVV10": 0.45, "rev-vdW-DF2": 0.38, "optB88-vdW": 0.21, "HSE06-D3(BJ)": 0.31, "ωB97M-V": 0.46}, {"member": "SiH₃(NiPr₂) [(diisopropylamino)silane]", "note": "O–H* + SiH₃(NiPr₂) → O–SiH₃* + HNiPr₂.", "r²SCAN+rVV10": -0.43, "rev-vdW-DF2": -0.41, "optB88-vdW": -0.67, "HSE06-D3(BJ)": -0.48, "ωB97M-V": -0.46}, {"member": "SiH₃Cl [chlorosilane]", "note": "O–H* + SiH₃Cl → O–SiH₃* + HCl.", "r²SCAN+rVV10": 0.58, "rev-vdW-DF2": 0.64, "optB88-vdW": 0.54, "HSE06-D3(BJ)": 0.53, "ωB97M-V": 0.58}, {"member": "SiH₃Me [methylsilane]", "note": "O–H* + SiH₃Me → O–SiH₂Me* + H₂.", "r²SCAN+rVV10": 1.2, "rev-vdW-DF2": 1.22, "optB88-vdW": 1.12, "HSE06-D3(BJ)": 1.17, "ωB97M-V": 1.3}, {"member": "SiH₄ [silane]", "note": "O–H* + SiH₄ → O–SiH₃* + H₂.", "r²SCAN+rVV10": 1.33, "rev-vdW-DF2": 1.36, "optB88-vdW": 1.31, "HSE06-D3(BJ)": 1.32, "ωB97M-V": 1.46}, {"member": "Si₂Cl₆ [hexachlorodisilane]", "note": "O–H* + Si₂Cl₆ → O–Si(SiCl₃)Cl₂* + HCl.", "r²SCAN+rVV10": 0.29, "rev-vdW-DF2": 0.34, "optB88-vdW": 0.15, "HSE06-D3(BJ)": 0.19, "ωB97M-V": 0.29}, {"member": "Si₂H₆ [disilane]", "note": "O–H* + Si₂H₆ → O–SiH₂(SiH₃)* + H₂.", "r²SCAN+rVV10": 1.18, "rev-vdW-DF2": 1.18, "optB88-vdW": 1.06, "HSE06-D3(BJ)": 1.09, "ωB97M-V": 1.27}, {"member": "Si₃H₈ [trisilane]", "note": "O–H* + Si₃H₈ → O–SiH(SiH₃)₂* + H₂.", "r²SCAN+rVV10": 1.11, "rev-vdW-DF2": 1.09, "optB88-vdW": 0.94, "HSE06-D3(BJ)": 0.99, "ωB97M-V": 1.19}, {"member": "SnCl₄ [tin tetrachloride]", "note": "O–H* + SnCl₄ → O–SnCl₃* + HCl.", "r²SCAN+rVV10": 0.21, "rev-vdW-DF2": 0.28, "optB88-vdW": 0.11, "HSE06-D3(BJ)": 0.17, "ωB97M-V": 0.35}, {"member": "Ta(NMe₂)₅ [pentakis(dimethylamido)tantalum]", "note": "O–H* + Ta(NMe₂)₅ → O–Ta(NMe₂)₄* + HNMe₂.", "r²SCAN+rVV10": -0.88, "rev-vdW-DF2": -0.8, "optB88-vdW": -1.16, "HSE06-D3(BJ)": -0.97, "ωB97M-V": -0.85}, {"member": "Ta(NtBu)(NMe₂)₃ [(tert-butylimido)tris(dimethylamido)tantalum]", "note": "O–H* + Ta(NtBu)(NMe₂)₃ → O–Ta(NtBu)(NMe₂)₂* + HNMe₂. A path with no barrier was found."}, {"member": "TaCl₅ [tantalum pentachloride]", "note": "O–H* + TaCl₅ → O–TaCl₄* + HCl.", "r²SCAN+rVV10": -0.34, "rev-vdW-DF2": -0.24, "optB88-vdW": -0.43, "HSE06-D3(BJ)": -0.43, "ωB97M-V": -0.3}, {"member": "Ti(NMe₂)₄ [tetrakis(dimethylamido)titanium]", "note": "O–H* + Ti(NMe₂)₄ → O–Ti(NMe₂)₃* + HNMe₂. A path with no barrier was found."}, {"member": "TiBr₄ [titanium tetrabromide]", "note": "O–H* + TiBr₄ → O–TiBr₃* + HBr.", "r²SCAN+rVV10": -0.03, "rev-vdW-DF2": 0.04, "optB88-vdW": -0.16, "HSE06-D3(BJ)": -0.2, "ωB97M-V": 0.05}, {"member": "TiCl₄ [titanium tetrachloride]", "note": "O–H* + TiCl₄ → O–TiCl₃* + HCl.", "r²SCAN+rVV10": 0.0, "rev-vdW-DF2": 0.06, "optB88-vdW": -0.1, "HSE06-D3(BJ)": -0.1, "ωB97M-V": 0.1}, {"member": "TiI₄ [titanium tetraiodide]", "note": "O–H* + TiI₄ → O–TiI₃* + HI.", "r²SCAN+rVV10": -0.1, "rev-vdW-DF2": -0.04, "optB88-vdW": -0.27, "HSE06-D3(BJ)": -0.38, "ωB97M-V": -0.08}, {"member": "WCl₅ [tungsten pentachloride]", "note": "O–H* + WCl₅ → O–WCl₄* + HCl.", "r²SCAN+rVV10": -0.28, "rev-vdW-DF2": -0.17, "optB88-vdW": -0.36, "HSE06-D3(BJ)": -0.38}, {"member": "WF₆ [tungsten hexafluoride]", "note": "O–H* + WF₆ → O–WF₅* + HF.", "r²SCAN+rVV10": 0.31, "rev-vdW-DF2": 0.53, "optB88-vdW": 0.38, "HSE06-D3(BJ)": 0.43, "ωB97M-V": 0.43}, {"member": "Zr(NMe₂)₄ [tetrakis(dimethylamido)zirconium]", "note": "O–H* + Zr(NMe₂)₄ → O–Zr(NMe₂)₃* + HNMe₂. A path with no barrier was found."}]}, {"quantity": "the fastest reaction's barrier from the bound molecule, in eV", "methods_and_checks": ["Plane-wave PAW DFT on slabs in the DFT code. Learned potentials proposed the structures, r²SCAN+rVV10 converged them, and any other method is a single point on those. Energies have no zero-point terms. The fastest of the searched reactions is taken for each member, by transition-state theory at 250 °C and 10 Pa, so its sort can change along the series. No rate can exceed the gas's collisions with a site. A star marks what is bound to the surface, and an amorphous face is one small patch, whose sites may not be typical. A product can fall back until its by-product leaves, or until a further step uses it up, which is assumed to take a second. An H atom that splits off an arriving molecule on a metal is assumed not to return. This method's transition states missed our check against measurements: r²SCAN+rVV10 put 18 of 19, mostly of small molecules on silicon and metals, lower against the gas than experiments do, and was off by 0.38 eV on average (76% of their mean size, or 3.7 decades in a rate at 250 °C), and rev-vdW-DF2 by 0.30 eV (59%). A second check judged r²SCAN+rVV10's mean errors by pass marks that we fixed beforehand. Its measurements are mostly of small molecules, and its desorptions mostly of weakly bound ones, near 200 K. The 55 free-energy barriers to desorption from metals were 22% off, mostly too high, which passes, but is no better than guessing one value for all (rev-vdW-DF2 was 30% off, mostly too low, and misses). Without Au and Ag r²SCAN+rVV10's error is 32%, which would miss. The 31 on bare oxides and graphite were 18% off, which passes (rev-vdW-DF2 was 29% off, and misses). The 20 prefactors of desorption were 1.5 decades off, mostly too high, which only just passes, but is no better than guessing one value for all. The 16 free-energy barriers to a first reaction on metals were 26% off, mostly too low, which misses (rev-vdW-DF2 was 26% off, mostly too low, and misses). The 14 free-energy barriers to a layer's decomposition on metals were 51% off, mostly too high, which misses, and is no better than guessing one value for all (rev-vdW-DF2 was 50% off, and misses). The worst was four times too high, in a perfect layer that left its fragments no free site, and 3 more layers gave no value. The 10 chances that a precursor reacts at a collision were 4.2 decades off, too high in 8, which misses, and is no better than guessing one value for all (rev-vdW-DF2 was 4.0 decades off, too high in 8, and misses). About half of those references are our estimates from the dose that saturates a face, whereas the calculation is for its best site. The 12 chances that H₂ or CH₄ reacts at a collision with a metal were 1.6 decades off, too high in 12, which passes (rev-vdW-DF2 was 1.0 decades off, too high in 10, and passes). The 43 full layers' densities were 27% off, which misses. On metals the outcome was right for 42 of 43 molecules that react on heating, and 18 of 27 that leave whole, which misses. Another 5 of its slowest cases hadn't ended. No rate was checked for a precursor of Mo, Ru or Hf, on a native oxide, or for any precursor on a layer. These are calculated steps on ideal slabs, and no forecast of whether or where a film grows, even where the methods agree. A rule that we built on such steps called 22 of 50 published cases of selective deposition rightly (44%), where always saying “no selectivity” gets 25."], "members": [{"member": "Al(iBu)₃ [triisobutylaluminium]", "note": "O–H* + Al(iBu)₃ → O–Al(iBu)₂* + isobutane. The bound molecule comes within 2.8 Å of its periodic image, so its energy includes that contact.", "r²SCAN+rVV10": 0.3, "rev-vdW-DF2": 0.27, "optB88-vdW": 0.32, "HSE06-D3(BJ)": 0.29, "ωB97M-V": 0.45}, {"member": "AlCl₃ [aluminium trichloride]", "note": "O–H* + AlCl₃ → O–AlCl₂* + HCl. Another proposed path, which might be lower, came to nothing in DFT. In r²SCAN+rVV10 its products lie 0.40 eV above that top, which can matter more to its rate.", "r²SCAN+rVV10": 0.79, "rev-vdW-DF2": 0.67, "optB88-vdW": 0.69, "HSE06-D3(BJ)": 0.81, "ωB97M-V": 0.88}, {"member": "AlEt₃ [triethylaluminium]", "note": "O–H* + AlEt₃ → O–AlEt₂* + C₂H₆.", "r²SCAN+rVV10": 0.31, "rev-vdW-DF2": 0.27, "optB88-vdW": 0.29, "HSE06-D3(BJ)": 0.33, "ωB97M-V": 0.44}, {"member": "AlHMe₂ [hydridodimethylaluminium]", "note": "O–H* + AlHMe₂ → O–AlMe₂* + H₂.", "r²SCAN+rVV10": 0.38, "rev-vdW-DF2": 0.37, "optB88-vdW": 0.37, "HSE06-D3(BJ)": 0.4, "ωB97M-V": 0.52}, {"member": "AlH₃(NMe₃) [trihydrido(trimethylamine)aluminium]", "note": "O–H* + AlH₃(NMe₃) → O–AlH₂(NMe₃)* + H₂.", "r²SCAN+rVV10": 0.48, "rev-vdW-DF2": 0.53, "optB88-vdW": 0.56, "HSE06-D3(BJ)": 0.56, "ωB97M-V": 0.61}, {"member": "AlMe₃ [trimethylaluminium]", "note": "O–H* + AlMe₃ → O–AlMe₂* + CH₄.", "r²SCAN+rVV10": 0.4, "rev-vdW-DF2": 0.35, "optB88-vdW": 0.37, "HSE06-D3(BJ)": 0.39, "ωB97M-V": 0.53}, {"member": "AsH₃ [arsine]", "note": "O–H* + AsH₃ → O–AsH₂* + H₂.", "r²SCAN+rVV10": 2.68, "rev-vdW-DF2": 2.53, "optB88-vdW": 2.56, "HSE06-D3(BJ)": 2.83, "ωB97M-V": 2.87}, {"member": "BCl₃ [boron trichloride]", "note": "O–H* + BCl₃ → O–BCl₂* + HCl.", "r²SCAN+rVV10": 0.6, "rev-vdW-DF2": 0.51, "optB88-vdW": 0.54, "HSE06-D3(BJ)": 0.64, "ωB97M-V": 0.77}, {"member": "B₂H₆ [diborane]", "note": "O–H* + B₂H₆ → O–BH₂* + BH₃* + H₂, with further changes of bonds. Bonds other than its own changed too, and the energies include that.", "r²SCAN+rVV10": 1.1, "rev-vdW-DF2": 1.13, "optB88-vdW": 1.18, "HSE06-D3(BJ)": 1.18, "ωB97M-V": 1.16}, {"member": "CCTBA [dicobalt hexacarbonyl tert-butylacetylene]", "note": "CCTBA → Co₂(CO)₅(C₆H₁₀)* + CO. Its top is no saddle, but a structure on the way that stands in for one, so it's rough. Another reaction is quicker, but mostly turns back (O–H* + CCTBA → O–Co₂(CO)₆(C₆H₁₀·H)*).", "rev-vdW-DF2": 1.48, "optB88-vdW": 1.44, "HSE06-D3(BJ)": 1.35, "ωB97M-V": 1.26}, {"member": "Co(CO)₃(NO) [tricarbonyl(nitrosyl)cobalt]", "note": "Co(CO)₃(NO) → Co(CO)₂(NO)* + CO.", "r²SCAN+rVV10": 1.53, "rev-vdW-DF2": 1.44, "optB88-vdW": 1.43, "HSE06-D3(BJ)": 1.43, "ωB97M-V": 1.31}, {"member": "Co(iPr-amd)₂ [bis(N,N'-diisopropylacetamidinato)cobalt]", "note": "O–H* + Co(iPr-amd)₂ → O–Co(iPr-amd)* + HiPr-amd. In r²SCAN+rVV10 its products lie 0.50 eV above that top, which can matter more to its rate.", "r²SCAN+rVV10": 0.2, "rev-vdW-DF2": 0.3, "optB88-vdW": 0.2, "HSE06-D3(BJ)": 0.19, "ωB97M-V": 0.17}, {"member": "CoCp(CO)₂ [dicarbonyl(cyclopentadienyl)cobalt]", "note": "O–H* + CoCp(CO)₂ → O–Co(CO)₂* + CpH. In r²SCAN+rVV10 its products lie 0.52 eV above that top, which can matter more to its rate.", "r²SCAN+rVV10": 1.86, "rev-vdW-DF2": 1.75, "optB88-vdW": 1.74, "HSE06-D3(BJ)": 1.87, "ωB97M-V": 2.0}, {"member": "CoCp₂ [bis(cyclopentadienyl)cobalt]", "note": "O–H* + CoCp₂ → O–Co(C₅H₅)* + CpH. The total spin changes on its way, and that crossing wasn't calculated. In r²SCAN+rVV10 its products lie 0.31 eV above that top, which can matter more to its rate.", "r²SCAN+rVV10": 1.2, "rev-vdW-DF2": 1.19, "optB88-vdW": 1.12, "HSE06-D3(BJ)": 1.1}, {"member": "Cu(dmap)₂ [bis(1-dimethylamino-2-propoxo)copper]", "note": "O–H* + Cu(dmap)₂ → O–Cu(dmap)* + Hdmap. In r²SCAN+rVV10 its products lie 1.04 eV above that top, which can matter more to its rate.", "r²SCAN+rVV10": 0.4, "rev-vdW-DF2": 0.45, "optB88-vdW": 0.42, "HSE06-D3(BJ)": 0.44, "ωB97M-V": 0.29}, {"member": "Cu(hfac)₂ [bis(hexafluoroacetylacetonato)copper]", "note": "O–H* + Cu(hfac)₂ → O–Cu(hfac)* + Hhfac. In r²SCAN+rVV10 its products lie 0.43 eV above that top, which can matter more to its rate. Its cell is the wider one.", "r²SCAN+rVV10": 1.28, "rev-vdW-DF2": 1.15, "optB88-vdW": 1.25, "HSE06-D3(BJ)": 1.19, "ωB97M-V": 1.26}, {"member": "GeCl₄ [germanium tetrachloride]", "note": "O–H* + GeCl₄ → O–GeCl₃* + HCl.", "r²SCAN+rVV10": 1.07, "rev-vdW-DF2": 1.05, "optB88-vdW": 1.08, "HSE06-D3(BJ)": 1.15, "ωB97M-V": 1.21}, {"member": "GeH₄ [germane]", "note": "O–H* + GeH₄ → O–GeH₃* + H₂.", "r²SCAN+rVV10": 2.03, "rev-vdW-DF2": 1.95, "optB88-vdW": 2.0, "HSE06-D3(BJ)": 2.13, "ωB97M-V": 2.22}, {"member": "Ge₂H₆ [digermane]", "note": "O–H* + Ge₂H₆ → O–GeH₂(GeH₃)* + H₂.", "r²SCAN+rVV10": 1.98, "rev-vdW-DF2": 1.91, "optB88-vdW": 1.95, "HSE06-D3(BJ)": 2.06, "ωB97M-V": 2.18}, {"member": "Hf(MeCp)₂Me(OMe) [methoxo(methyl)bis(methylcyclopentadienyl)hafnium]", "note": "O–H* + Hf(MeCp)₂Me(OMe) → O–Hf(MeCp)₂Me* + MeOH.", "r²SCAN+rVV10": 0.54, "rev-vdW-DF2": 0.55, "optB88-vdW": 0.53, "ωB97M-V": 0.54}, {"member": "Hf(MeCp)₂Me₂ [dimethylbis(methylcyclopentadienyl)hafnium]", "note": "O–H* + Hf(MeCp)₂Me₂ → O–Hf(MeCp)₂Me* + CH₄.", "r²SCAN+rVV10": 0.43, "rev-vdW-DF2": 0.45, "optB88-vdW": 0.43, "HSE06-D3(BJ)": 0.49, "ωB97M-V": 0.49}, {"member": "Hf(OiPr)₄ [tetraisopropoxohafnium]", "note": "O–H* + Hf(OiPr)₄ → O–Hf(OiPr)₃* + iPrOH. In r²SCAN+rVV10 its products lie 0.43 eV above that top, which can matter more to its rate.", "r²SCAN+rVV10": 0.24, "rev-vdW-DF2": 0.18, "optB88-vdW": 0.14, "HSE06-D3(BJ)": 0.24, "ωB97M-V": 0.32}, {"member": "HfCl₄ [hafnium tetrachloride]", "note": "O–H* + HfCl₄ → O–HfCl₃* + HCl.", "r²SCAN+rVV10": 0.69, "rev-vdW-DF2": 0.59, "optB88-vdW": 0.64, "HSE06-D3(BJ)": 0.69, "ωB97M-V": 0.88}, {"member": "HfCp(NMe₂)₃ [(cyclopentadienyl)tris(dimethylamido)hafnium]", "note": "O–H* + HfCp(NMe₂)₃ → O–Hf(C₅H₅)(NMe₂)₂* + HNMe₂.", "r²SCAN+rVV10": 0.13, "rev-vdW-DF2": 0.12, "optB88-vdW": 0.12, "HSE06-D3(BJ)": 0.17, "ωB97M-V": 0.19}, {"member": "HfCp(OMe)₃ [(cyclopentadienyl)trimethoxohafnium]", "note": "O–H* + HfCp(OMe)₃ → O–Hf(C₅H₅)(OMe)₂* + MeOH.", "r²SCAN+rVV10": 0.29, "rev-vdW-DF2": 0.25, "optB88-vdW": 0.23, "HSE06-D3(BJ)": 0.3, "ωB97M-V": 0.41}, {"member": "HfCpCl₃ [trichloro(cyclopentadienyl)hafnium]", "note": "O–H* + HfCpCl₃ → O–Hf(C₅H₅)Cl₂* + HCl.", "r²SCAN+rVV10": 0.49, "rev-vdW-DF2": 0.38, "optB88-vdW": 0.42, "HSE06-D3(BJ)": 0.49, "ωB97M-V": 0.61}, {"member": "HfCp₂Cl₂ [dichlorobis(cyclopentadienyl)hafnium]", "note": "O–H* + HfCp₂Cl₂ → O–Hf(C₅H₅)₂Cl* + HCl.", "r²SCAN+rVV10": 0.64, "rev-vdW-DF2": 0.68, "optB88-vdW": 0.66, "HSE06-D3(BJ)": 0.69, "ωB97M-V": 0.68}, {"member": "HfCp₂Me₂ [bis(cyclopentadienyl)dimethylhafnium]", "note": "O–H* + HfCp₂Me₂ → O–Hf(C₅H₅)₂Me* + CH₄.", "r²SCAN+rVV10": 0.41, "rev-vdW-DF2": 0.42, "optB88-vdW": 0.41, "HSE06-D3(BJ)": 0.47, "ωB97M-V": 0.48}, {"member": "HfI₄ [hafnium tetraiodide]", "note": "O–H* + HfI₄ → O–HfI₃* + HI.", "r²SCAN+rVV10": 0.55, "rev-vdW-DF2": 0.44, "optB88-vdW": 0.47, "HSE06-D3(BJ)": 0.63, "ωB97M-V": 0.77}, {"member": "Mo(CO)₆ [hexacarbonylmolybdenum]", "note": "Mo(CO)₆ → Mo(CO)₅* + CO.", "r²SCAN+rVV10": 1.38, "rev-vdW-DF2": 1.35, "optB88-vdW": 1.3, "HSE06-D3(BJ)": 1.35, "ωB97M-V": 1.26}, {"member": "Mo(C₆H₆)₂ [bis(benzene)molybdenum]", "note": "O–H* + Mo(C₆H₆)₂ → O–Mo(C₆H₆)(C₆H₆·H)*. ", "r²SCAN+rVV10": 1.46, "rev-vdW-DF2": 1.45, "optB88-vdW": 1.36, "HSE06-D3(BJ)": 1.63, "ωB97M-V": 1.81}, {"member": "Mo(MeCp)(CO)₂(NO) [dicarbonyl(methylcyclopentadienyl)(nitrosyl)molybdenum]", "note": "O–H* + Mo(MeCp)(CO)₂(NO) → O–Mo(CO)₂(NO)* + MeCpH. In r²SCAN+rVV10 its products lie 0.63 eV above that top, which can matter more to its rate. D3's coefficients for Mo switch near these structures, by a step of about 0.08 eV for each such atom, so HSE06-D3(BJ)'s values are less sure.", "r²SCAN+rVV10": 1.32, "rev-vdW-DF2": 1.33, "optB88-vdW": 1.35, "HSE06-D3(BJ)": 1.43, "ωB97M-V": 1.68}, {"member": "Mo(NMe₂)₄ [tetrakis(dimethylamido)molybdenum]", "note": "O–H* + Mo(NMe₂)₄ → O–Mo(NMe₂)₃* + HNMe₂. The total spin changes on its way, and that crossing wasn't calculated.", "r²SCAN+rVV10": 0.1, "rev-vdW-DF2": 0.12, "optB88-vdW": 0.1, "HSE06-D3(BJ)": 0.14, "ωB97M-V": 0.12}, {"member": "Mo(NtBu)₂(NMe₂)₂ [bis(tert-butylimido)bis(dimethylamido)molybdenum]", "note": "O–H* + Mo(NtBu)₂(NMe₂)₂ → O–Mo(NtBu)₂(NMe₂)* + HNMe₂.", "r²SCAN+rVV10": 0.2, "rev-vdW-DF2": 0.18, "optB88-vdW": 0.22, "HSE06-D3(BJ)": 0.22, "ωB97M-V": 0.26}, {"member": "Mo(PhEt)₂ [bis(ethylbenzene)molybdenum]", "note": "O–H* + Mo(PhEt)₂ → O–Mo(PhEt)(PhEt·H)*. Its saddle is very loose, or another motion's. ", "r²SCAN+rVV10": 1.45, "rev-vdW-DF2": 1.4, "optB88-vdW": 1.35, "HSE06-D3(BJ)": 1.57, "ωB97M-V": 1.72}, {"member": "Mo(cht)(CO)₃ [tricarbonyl(cycloheptatriene)molybdenum]", "note": "O–H* + Mo(cht)(CO)₃ → O–Mo(CO)₃(cht·H)*. Another proposed path, which might be lower, came to nothing in DFT. The loss of its triene wasn't among the sorts that were searched, and might be faster than any that is given.", "r²SCAN+rVV10": 0.86, "rev-vdW-DF2": 0.88, "optB88-vdW": 0.88, "HSE06-D3(BJ)": 1.0, "ωB97M-V": 1.13}, {"member": "MoCl₅ [molybdenum pentachloride]", "note": "O–H* + MoCl₅ → O–MoCl₄* + HCl.", "r²SCAN+rVV10": 0.65, "rev-vdW-DF2": 0.59, "optB88-vdW": 0.6, "HSE06-D3(BJ)": 0.65}, {"member": "MoCp₂H₂ [bis(cyclopentadienyl)dihydridomolybdenum]", "note": "O–H* + MoCp₂H₂ → O–MoH₂(C₅H₅)* + CpH. In r²SCAN+rVV10 its products lie 0.32 eV above that top, which can matter more to its rate.", "r²SCAN+rVV10": 1.82, "rev-vdW-DF2": 1.71, "optB88-vdW": 1.66, "HSE06-D3(BJ)": 1.99, "ωB97M-V": 2.08}, {"member": "MoF₆ [molybdenum hexafluoride]", "note": "O–H* + MoF₆ → O–MoF₅* + HF.", "r²SCAN+rVV10": 0.8, "rev-vdW-DF2": 0.9, "optB88-vdW": 0.98, "HSE06-D3(BJ)": 0.99, "ωB97M-V": 0.92}, {"member": "MoOCl₄ [tetrachlorooxomolybdenum]", "note": "O–H* + MoOCl₄ → O–MoOCl₃* + HCl.", "r²SCAN+rVV10": 0.69, "rev-vdW-DF2": 0.66, "optB88-vdW": 0.68, "HSE06-D3(BJ)": 0.73, "ωB97M-V": 0.83}, {"member": "MoOF₄ [tetrafluorooxomolybdenum]", "note": "O–H* + MoOF₄ → O–MoOF₃* + HF.", "r²SCAN+rVV10": 0.85, "rev-vdW-DF2": 0.78, "optB88-vdW": 0.81, "HSE06-D3(BJ)": 0.81, "ωB97M-V": 0.95}, {"member": "MoO₂Br₂ [dibromodioxomolybdenum]", "note": "O–H* + MoO₂Br₂ → O–MoO₂Br* + HBr.", "r²SCAN+rVV10": 0.87, "rev-vdW-DF2": 0.89, "optB88-vdW": 0.94, "HSE06-D3(BJ)": 0.99, "ωB97M-V": 0.98}, {"member": "Ni(dmap)₂ [bis(1-dimethylamino-2-propoxo)nickel]", "note": "O–H* + Ni(dmap)₂ → O–Ni(dmap)* + Hdmap. Another proposed path, which might be lower, came to nothing in DFT. The total spin changes on its way, and that crossing wasn't calculated. In r²SCAN+rVV10 its products lie 1.11 eV above that top, which can matter more to its rate.", "r²SCAN+rVV10": 0.42, "rev-vdW-DF2": 0.87, "optB88-vdW": 0.8, "HSE06-D3(BJ)": 0.25, "ωB97M-V": 0.31}, {"member": "NiCp₂ [bis(cyclopentadienyl)nickel]", "note": "O–H* + NiCp₂ → O–Ni(C₅H₅)* + CpH. In r²SCAN+rVV10 its products lie 0.23 eV above that top, which can matter more to its rate.", "r²SCAN+rVV10": 0.88, "rev-vdW-DF2": 0.88, "optB88-vdW": 0.83, "HSE06-D3(BJ)": 0.89, "ωB97M-V": 1.01}, {"member": "PCl₃ [phosphorus trichloride]", "note": "O–H* + PCl₃ → O–PCl₂* + HCl.", "r²SCAN+rVV10": 1.41, "rev-vdW-DF2": 1.32, "optB88-vdW": 1.38, "HSE06-D3(BJ)": 1.57, "ωB97M-V": 1.59}, {"member": "PH₃ [phosphine]", "note": "O–H* + PH₃ → O–PH₂* + H₂. Another reaction is quicker, but mostly turns back (PH₃ → PH₂* + H*, with the H going to the face's O, opening one of the face's Si–O bonds).", "r²SCAN+rVV10": 3.04, "rev-vdW-DF2": 2.92, "optB88-vdW": 2.97, "HSE06-D3(BJ)": 3.16, "ωB97M-V": 3.21}, {"member": "Ru(C₆H₆)(chd) [(benzene)(1,3-cyclohexadiene)ruthenium]", "note": "O–H* + Ru(C₆H₆)(chd) → O–Ru(C₆H₆)(chd·H)*. ", "r²SCAN+rVV10": 1.02, "rev-vdW-DF2": 0.99, "optB88-vdW": 0.94, "HSE06-D3(BJ)": 1.1, "ωB97M-V": 1.04}, {"member": "Ru(EtCp)(dmpd) [(2,4-dimethylpentadienyl)(ethylcyclopentadienyl)ruthenium]", "note": "O–H* + Ru(EtCp)(dmpd) → O–Ru(EtCp)* + Hdmpd. Its saddle is very loose, or another motion's. In r²SCAN+rVV10 its products lie 0.79 eV above that top, which can matter more to its rate.", "r²SCAN+rVV10": 1.4, "rev-vdW-DF2": 1.31, "optB88-vdW": 1.31, "HSE06-D3(BJ)": 1.37, "ωB97M-V": 1.52}, {"member": "Ru(EtCp)₂ [bis(ethylcyclopentadienyl)ruthenium]", "note": "O–H* + Ru(EtCp)₂ → O–Ru(EtCp)* + EtCpH. A stretch of its way has no located saddle, and a higher one may lie there. In r²SCAN+rVV10 its products lie 0.79 eV above that top, which can matter more to its rate.", "r²SCAN+rVV10": 2.02, "rev-vdW-DF2": 1.98, "optB88-vdW": 1.91, "HSE06-D3(BJ)": 2.21, "ωB97M-V": 2.35}, {"member": "Ru(PhEt)(Et-chd) [(1-ethyl-1,4-cyclohexadiene)(ethylbenzene)ruthenium]", "note": "O–H* + Ru(PhEt)(Et-chd) → O–Ru(PhEt)(Et-chd·H)*. Another reaction is quicker, but mostly turns back (O–H* + Ru(PhEt)(Et-chd) → O–Ru(Et-chd)(PhEt·H)*). ", "r²SCAN+rVV10": 1.39, "rev-vdW-DF2": 1.33, "optB88-vdW": 1.3, "HSE06-D3(BJ)": 1.51, "ωB97M-V": 1.51}, {"member": "Ru(acac)₂(CO)₂ [bis(acetylacetonato)dicarbonylruthenium]", "note": "O–H* + Ru(acac)₂(CO)₂ → O–Ru(acac)(CO)₂* + Hacac. In r²SCAN+rVV10 its products lie 0.62 eV above that top, which can matter more to its rate. D3's coefficients for Ru switch near these structures, by a step of about 0.10 eV for each such atom, so HSE06-D3(BJ)'s values are less sure.", "r²SCAN+rVV10": 1.37, "rev-vdW-DF2": 1.34, "optB88-vdW": 1.33, "HSE06-D3(BJ)": 1.25, "ωB97M-V": 1.37}, {"member": "Ru(chd)(CO)₃ [tricarbonyl(1,3-cyclohexadiene)ruthenium]", "note": "Ru(chd)(CO)₃ → Ru(chd)(CO)₂* + CO. Another reaction is quicker, but mostly turns back (O–H* + Ru(chd)(CO)₃ → O–Ru(CO)₃(chd·H)*).", "r²SCAN+rVV10": 1.61, "rev-vdW-DF2": 1.54, "optB88-vdW": 1.51, "HSE06-D3(BJ)": 1.67, "ωB97M-V": 1.59}, {"member": "Ru(cymene)(chd) [(1,3-cyclohexadiene)(p-cymene)ruthenium]", "note": "O–H* + Ru(cymene)(chd) → O–Ru(cymene)(chd·H)*. D3's coefficients for Ru switch near these structures, by a step of about 0.13 eV for each such atom, so HSE06-D3(BJ)'s values are less sure. ", "r²SCAN+rVV10": 0.94, "rev-vdW-DF2": 0.92, "optB88-vdW": 0.95, "HSE06-D3(BJ)": 1.03, "ωB97M-V": 0.98}, {"member": "Ru(dmbd)(CO)₃ [tricarbonyl(2,3-dimethylbutadiene)ruthenium]", "note": "O–H* + Ru(dmbd)(CO)₃ → O–Ru(CO)₃(dmbd·H)*.", "r²SCAN+rVV10": 1.22, "rev-vdW-DF2": 1.19, "optB88-vdW": 1.19, "HSE06-D3(BJ)": 1.28, "ωB97M-V": 1.23}, {"member": "Ru(dmpd)₂ [bis(2,4-dimethylpentadienyl)ruthenium]", "note": "O–H* + Ru(dmpd)₂ → O–Ru(dmpd)* + Hdmpd. Its saddle is very loose, or another motion's. In r²SCAN+rVV10 its products lie 0.59 eV above that top, which can matter more to its rate.", "r²SCAN+rVV10": 1.35, "rev-vdW-DF2": 1.28, "optB88-vdW": 1.32, "HSE06-D3(BJ)": 1.36, "ωB97M-V": 1.49}, {"member": "Ru(tmm)(CO)₃ [tricarbonyl(trimethylenemethane)ruthenium]", "note": "O–H* + Ru(tmm)(CO)₃ → O–Ru(CO)₃(tmm·H)*. Its saddle is very loose, or another motion's.", "r²SCAN+rVV10": 1.07, "rev-vdW-DF2": 1.01, "optB88-vdW": 1.0, "HSE06-D3(BJ)": 1.14, "ωB97M-V": 1.27}, {"member": "RuCpEt(CO)₂ [dicarbonyl(cyclopentadienyl)(ethyl)ruthenium]", "note": "O–H* + RuCpEt(CO)₂ → O–RuEt(CO)₂* + CpH. In r²SCAN+rVV10 its products lie 0.72 eV above that top, which can matter more to its rate. D3's coefficients for Ru switch near these structures, by a step of about 0.09 eV for each such atom, so HSE06-D3(BJ)'s values are less sure.", "r²SCAN+rVV10": 1.29, "rev-vdW-DF2": 1.29, "optB88-vdW": 1.25, "HSE06-D3(BJ)": 1.37}, {"member": "RuCp₂ [bis(cyclopentadienyl)ruthenium]", "note": "O–H* + RuCp₂ → O–Ru(C₅H₅)* + CpH. In r²SCAN+rVV10 its products lie 0.74 eV above that top, which can matter more to its rate.", "r²SCAN+rVV10": 2.11, "rev-vdW-DF2": 2.03, "optB88-vdW": 1.95, "HSE06-D3(BJ)": 2.3, "ωB97M-V": 2.46}, {"member": "RuO₄ [ruthenium tetroxide]", "note": "C–H* + RuO₄ → C–(RuO₄·H)*. The search for poses also met a reacted state at about -1.7 eV in r²SCAN+rVV10, below the bound molecule and every product on the surface that is given. No path to it is given, so the molecule may be held more firmly than these values and rates suggest.", "r²SCAN+rVV10": 1.39, "rev-vdW-DF2": 1.3, "optB88-vdW": 1.37, "HSE06-D3(BJ)": 1.3, "ωB97M-V": 1.37}, {"member": "Si(NCO)₄ [tetrakis(isocyanato)silane]", "note": "O–H* + Si(NCO)₄ → O–Si(NCO)₃* + HNCO.", "r²SCAN+rVV10": 1.47, "rev-vdW-DF2": 1.3, "optB88-vdW": 1.44, "HSE06-D3(BJ)": 1.42, "ωB97M-V": 1.58}, {"member": "Si(OH)(OtBu)₃ [tris(tert-butoxy)(hydroxy)silane]", "note": "O–H* + Si(OH)(OtBu)₃ → O–Si(OH)(OtBu)₂* + tBuOH.", "r²SCAN+rVV10": 1.18, "rev-vdW-DF2": 1.15, "optB88-vdW": 1.12, "HSE06-D3(BJ)": 1.25, "ωB97M-V": 1.19}, {"member": "SiCl₄ [silicon tetrachloride]", "note": "O–H* + SiCl₄ → O–SiCl₃* + HCl.", "r²SCAN+rVV10": 1.03, "rev-vdW-DF2": 1.01, "optB88-vdW": 1.06, "HSE06-D3(BJ)": 1.07, "ωB97M-V": 1.09}, {"member": "SiH(NMe₂)₃ [tris(dimethylamino)silane]", "note": "O–H* + SiH(NMe₂)₃ → O–SiH(NMe₂)₂* + HNMe₂.", "r²SCAN+rVV10": 0.52, "rev-vdW-DF2": 0.47, "optB88-vdW": 0.46, "HSE06-D3(BJ)": 0.53, "ωB97M-V": 0.48}, {"member": "SiHCl₃ [trichlorosilane]", "note": "O–H* + SiHCl₃ → O–SiHCl₂* + HCl. A stretch of its way has no located saddle, and a higher one may lie there. ", "r²SCAN+rVV10": 0.91, "rev-vdW-DF2": 0.91, "optB88-vdW": 0.96, "HSE06-D3(BJ)": 0.96, "ωB97M-V": 0.97}, {"member": "SiH₂(NEt₂)₂ [bis(diethylamino)silane]", "note": "O–H* + SiH₂(NEt₂)₂ → O–SiH₂(NEt₂)* + HNEt₂.", "r²SCAN+rVV10": 0.44, "rev-vdW-DF2": 0.41, "optB88-vdW": 0.41, "HSE06-D3(BJ)": 0.47, "ωB97M-V": 0.42}, {"member": "SiH₂I₂ [diiodosilane]", "note": "O–H* + SiH₂I₂ → O–SiH₂I* + HI.", "r²SCAN+rVV10": 0.83, "rev-vdW-DF2": 0.89, "optB88-vdW": 0.94, "HSE06-D3(BJ)": 0.94, "ωB97M-V": 0.92}, {"member": "SiH₃(NSi₂H₆) [trisilylamine]", "note": "O–H* + SiH₃(NSi₂H₆) → O–SiH₃* + disilazane.", "r²SCAN+rVV10": 0.98, "rev-vdW-DF2": 0.92, "optB88-vdW": 0.99, "HSE06-D3(BJ)": 1.04, "ωB97M-V": 1.08}, {"member": "SiH₃(NiPr₂) [(diisopropylamino)silane]", "note": "O–H* + SiH₃(NiPr₂) → O–SiH₃* + HNiPr₂.", "r²SCAN+rVV10": 0.34, "rev-vdW-DF2": 0.28, "optB88-vdW": 0.29, "HSE06-D3(BJ)": 0.33, "ωB97M-V": 0.34}, {"member": "SiH₃Cl [chlorosilane]", "note": "O–H* + SiH₃Cl → O–SiH₃* + HCl.", "r²SCAN+rVV10": 1.01, "rev-vdW-DF2": 1.06, "optB88-vdW": 1.12, "HSE06-D3(BJ)": 1.08, "ωB97M-V": 1.05}, {"member": "SiH₃Me [methylsilane]", "note": "O–H* + SiH₃Me → O–SiH₂Me* + H₂.", "rev-vdW-DF2": 1.63, "optB88-vdW": 1.69, "HSE06-D3(BJ)": 1.69, "ωB97M-V": 1.74}, {"member": "SiH₄ [silane]", "note": "O–H* + SiH₄ → O–SiH₃* + H₂.", "r²SCAN+rVV10": 1.61, "rev-vdW-DF2": 1.65, "optB88-vdW": 1.73, "HSE06-D3(BJ)": 1.71, "ωB97M-V": 1.78}, {"member": "Si₂Cl₆ [hexachlorodisilane]", "note": "O–H* + Si₂Cl₆ → O–Si(SiCl₃)Cl₂* + HCl.", "r²SCAN+rVV10": 0.83, "optB88-vdW": 0.89, "HSE06-D3(BJ)": 0.9, "ωB97M-V": 0.89}, {"member": "Si₂H₆ [disilane]", "note": "O–H* + Si₂H₆ → O–SiH₂(SiH₃)* + H₂.", "r²SCAN+rVV10": 1.58, "optB88-vdW": 1.66, "HSE06-D3(BJ)": 1.66, "ωB97M-V": 1.75}, {"member": "Si₃H₈ [trisilane]", "note": "O–H* + Si₃H₈ → O–SiH(SiH₃)₂* + H₂.", "r²SCAN+rVV10": 1.59, "rev-vdW-DF2": 1.59, "optB88-vdW": 1.65, "HSE06-D3(BJ)": 1.66, "ωB97M-V": 1.76}, {"member": "SnCl₄ [tin tetrachloride]", "note": "O–H* + SnCl₄ → O–SnCl₃* + HCl.", "r²SCAN+rVV10": 0.79, "rev-vdW-DF2": 0.72, "optB88-vdW": 0.77, "ωB97M-V": 0.96}, {"member": "Ta(NMe₂)₅ [pentakis(dimethylamido)tantalum]", "note": "O–H* + Ta(NMe₂)₅ → O–Ta(NMe₂)₄* + HNMe₂.", "r²SCAN+rVV10": 0.08, "rev-vdW-DF2": 0.06, "optB88-vdW": 0.05, "HSE06-D3(BJ)": 0.07, "ωB97M-V": 0.13}, {"member": "TaCl₅ [tantalum pentachloride]", "note": "O–H* + TaCl₅ → O–TaCl₄* + HCl.", "r²SCAN+rVV10": 0.64, "optB88-vdW": 0.59, "HSE06-D3(BJ)": 0.65, "ωB97M-V": 0.76}, {"member": "TiBr₄ [titanium tetrabromide]", "note": "O–H* + TiBr₄ → O–TiBr₃* + HBr.", "r²SCAN+rVV10": 0.54, "rev-vdW-DF2": 0.45, "optB88-vdW": 0.49, "HSE06-D3(BJ)": 0.56, "ωB97M-V": 0.67}, {"member": "TiCl₄ [titanium tetrachloride]", "note": "O–H* + TiCl₄ → O–TiCl₃* + HCl.", "r²SCAN+rVV10": 0.59, "rev-vdW-DF2": 0.5, "optB88-vdW": 0.55, "HSE06-D3(BJ)": 0.6, "ωB97M-V": 0.72}, {"member": "TiI₄ [titanium tetraiodide]", "note": "O–H* + TiI₄ → O–TiI₃* + HI.", "r²SCAN+rVV10": 0.5, "rev-vdW-DF2": 0.51, "optB88-vdW": 0.52, "HSE06-D3(BJ)": 0.54, "ωB97M-V": 0.6}, {"member": "WCl₅ [tungsten pentachloride]", "note": "O–H* + WCl₅ → O–WCl₄* + HCl.", "r²SCAN+rVV10": 0.64, "rev-vdW-DF2": 0.59, "optB88-vdW": 0.6, "HSE06-D3(BJ)": 0.65}, {"member": "WF₆ [tungsten hexafluoride]", "note": "O–H* + WF₆ → O–WF₅* + HF.", "r²SCAN+rVV10": 0.83, "rev-vdW-DF2": 0.91, "optB88-vdW": 0.99, "HSE06-D3(BJ)": 1.0, "ωB97M-V": 0.93}]}, {"quantity": "the fastest reaction's effective free-energy barrier G at 250 °C and 10 Pa, in eV, such that its rate for a site is (kT/h) exp(−G/kT)"}]}